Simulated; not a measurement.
{"series": "ZrO2 with 2 X on cation sites and 2 H on anion sites, in a cell of 32 formula units, stress-free", "what_changes": "the element X", "about": "These values are gathered from the members' own records, and the series may have further members that aren't given here. A pair of members is compared in the methods that have both. The methods disagree on it if two put it in opposite orders, each by more than any stated margin, and it's otherwise too close to tell if one is within that margin. Signs are counted likewise. A percentage is null where the mean size is within the margin. Agreement between methods doesn't show that they're right.", "quantities": [{"quantity": "the monoclinic (P2₁/c) phase's energy over the polar phase's, in meV per formula unit", "methods_and_checks": ["DFT, from structures that the learned potential PET-MAD proposed. Each semilocal functional has its own relaxations, and any other method is a single point on those of r²SCAN+rVV10. The nearest checks against measurements follow, for r²SCAN+rVV10. The tetragonal phase's energy over the monoclinic's at 0 K, against the heats of that change in hot HfO2 and ZrO2: 28% too high on 2 values (mark 30%); the change is 98% off. This missed our marks. Whether the dopants with which one lab found a high remanent polarisation (Y, La, Sr, Ba, Nd, Sm and Er) favour polar over monoclinic HfO2, at 6.25%, more than those with a low one (Al, Ga, In, Mg, Co and Ni): 42 of 42 pairs go the right way. This met our marks. The order within either group wasn't tested. Which way HfO2's phases move with more Y, Sr, Ba, Mg or Ce, against experiment: 5 of 6 go the right way. This met our marks. The wrong one is Mg's."], "members": [{"member": "Al", "r²SCAN+rVV10": -20.6, "r²SCAN": -37.1, "PBEsol": -39.8, "LDA": -28.0, "HSE06": -52.8}, {"member": "Sc", "r²SCAN+rVV10": -39.2, "r²SCAN": -55.3, "PBEsol": -56.8, "LDA": -44.2, "HSE06": -68.4}, {"member": "Y", "r²SCAN+rVV10": -27.3, "r²SCAN": -43.7, "PBEsol": -45.6, "LDA": -32.5, "HSE06": -57.3}, {"member": "La", "r²SCAN+rVV10": -8.0, "r²SCAN": -22.8, "PBEsol": -24.8, "LDA": -11.5, "HSE06": -33.5}], "agreement": {"margin": 2.0, "all methods": {"on_each_member's_sign": {"agree": 4, "disagree": 0}, "on_each_pair's_order": {"agree": 6, "disagree": 0}}, "r²SCAN against r²SCAN+rVV10": {"on_each_member's_sign": {"agree": 4, "disagree": 0}, "on_each_pair's_order": {"agree": 6, "disagree": 0}, "mean_difference": -15.9, "mean_absolute_difference_as_percent_of_the_mean_size": 67.1, "mean_absolute_difference_in_changes_between_members_as_percent_of_their_mean_size": 5.4}, "PBEsol against r²SCAN+rVV10": {"on_each_member's_sign": {"agree": 4, "disagree": 0}, "on_each_pair's_order": {"agree": 6, "disagree": 0}, "mean_difference": -18.0, "mean_absolute_difference_as_percent_of_the_mean_size": 75.6, "mean_absolute_difference_in_changes_between_members_as_percent_of_their_mean_size": 7.9}, "LDA against r²SCAN+rVV10": {"on_each_member's_sign": {"agree": 4, "disagree": 0}, "on_each_pair's_order": {"agree": 6, "disagree": 0}, "mean_difference": -5.27, "mean_absolute_difference_as_percent_of_the_mean_size": 22.2, "mean_absolute_difference_in_changes_between_members_as_percent_of_their_mean_size": 11.9}, "HSE06 against r²SCAN+rVV10": {"on_each_member's_sign": {"agree": 4, "disagree": 0}, "on_each_pair's_order": {"agree": 6, "disagree": 0}, "mean_difference": -29.2, "mean_absolute_difference_as_percent_of_the_mean_size": 122.9, "mean_absolute_difference_in_changes_between_members_as_percent_of_their_mean_size": 20.8}}}, {"quantity": "the tetragonal (P4₂/nmc) phase's energy over the polar phase's, in meV per formula unit", "methods_and_checks": ["DFT, from structures that the learned potential PET-MAD proposed. Each semilocal functional has its own relaxations, and any other method is a single point on those of r²SCAN+rVV10. The nearest checks against measurements follow, for r²SCAN+rVV10. The tetragonal phase's energy over the monoclinic's at 0 K, against the heats of that change in hot HfO2 and ZrO2: 28% too high on 2 values (mark 30%); the change is 98% off. This missed our marks. Whether the dopants with which one lab found a high remanent polarisation (Y, La, Sr, Ba, Nd, Sm and Er) favour polar over monoclinic HfO2, at 6.25%, more than those with a low one (Al, Ga, In, Mg, Co and Ni): 42 of 42 pairs go the right way. This met our marks. The order within either group wasn't tested. Which way HfO2's phases move with more Y, Sr, Ba, Mg or Ce, against experiment: 5 of 6 go the right way. This met our marks. The wrong one is Mg's."], "members": [{"member": "Al", "r²SCAN+rVV10": -1.1, "r²SCAN": 0.3, "PBEsol": 0.5, "LDA": -13.2, "HSE06": 0.9}, {"member": "Sc", "r²SCAN+rVV10": 23.3, "r²SCAN": 27.5, "PBEsol": 22.1, "LDA": 5.9, "HSE06": 28.6}, {"member": "Y", "r²SCAN+rVV10": 18.3, "r²SCAN": 23.0, "PBEsol": 16.8, "LDA": -0.6, "HSE06": 23.9}, {"member": "La", "r²SCAN+rVV10": 24.3, "r²SCAN": 27.3, "PBEsol": 20.8, "LDA": 6.4, "HSE06": 27.3}], "agreement": {"margin": 2.0, "all methods": {"on_each_member's_sign": {"agree": 2, "disagree": 0, "too_close_to_tell": 2}, "on_each_pair's_order": {"agree": 5, "disagree": 0, "too_close_to_tell": 1}}, "r²SCAN against r²SCAN+rVV10": {"on_each_member's_sign": {"agree": 3, "disagree": 0, "too_close_to_tell": 1}, "on_each_pair's_order": {"agree": 5, "disagree": 0, "too_close_to_tell": 1}, "mean_difference": 3.32, "mean_absolute_difference_as_percent_of_the_mean_size": 19.9, "mean_absolute_difference_in_changes_between_members_as_percent_of_their_mean_size": 13.7}, "PBEsol against r²SCAN+rVV10": {"on_each_member's_sign": {"agree": 3, "disagree": 0, "too_close_to_tell": 1}, "on_each_pair's_order": {"agree": 5, "disagree": 0, "too_close_to_tell": 1}, "mean_difference": -1.15, "mean_absolute_difference_as_percent_of_the_mean_size": 11.6, "mean_absolute_difference_in_changes_between_members_as_percent_of_their_mean_size": 19.2}, "LDA against r²SCAN+rVV10": {"on_each_member's_sign": {"agree": 2, "disagree": 0, "too_close_to_tell": 2}, "on_each_pair's_order": {"agree": 5, "disagree": 0, "too_close_to_tell": 1}, "mean_difference": -16.6, "mean_absolute_difference_as_percent_of_the_mean_size": 99.0, "mean_absolute_difference_in_changes_between_members_as_percent_of_their_mean_size": 25.7}, "HSE06 against r²SCAN+rVV10": {"on_each_member's_sign": {"agree": 3, "disagree": 0, "too_close_to_tell": 1}, "on_each_pair's_order": {"agree": 5, "disagree": 0, "too_close_to_tell": 1}, "mean_difference": 3.97, "mean_absolute_difference_as_percent_of_the_mean_size": 23.7, "mean_absolute_difference_in_changes_between_members_as_percent_of_their_mean_size": 16.1}}}, {"quantity": "the polar phase's gap, in eV", "methods_and_checks": ["DFT, from structures that the learned potential PET-MAD proposed. Each semilocal functional has its own relaxations, and any other method is a single point on those of r²SCAN+rVV10. The gap counts a defect's level. The nearest checks against measurements follow. The HSE06 gap, against a film of Hf0.5Zr0.5O2: 6% too high on 1 value (mark 10%). This met our marks."], "members": [{"member": "Al", "r²SCAN+rVV10": 4.17, "r²SCAN": 4.18, "PBEsol": 3.67, "LDA": 3.69, "HSE06": 5.27}, {"member": "Sc", "r²SCAN+rVV10": 4.33, "r²SCAN": 4.34, "PBEsol": 3.81, "LDA": 3.8, "HSE06": 5.4}, {"member": "Y", "r²SCAN+rVV10": 4.35, "r²SCAN": 4.36, "PBEsol": 3.83, "LDA": 3.84, "HSE06": 5.45}, {"member": "La", "r²SCAN+rVV10": 4.29, "r²SCAN": 4.31, "PBEsol": 3.76, "LDA": 3.75, "HSE06": 5.35}], "agreement": {"margin": 0.03, "all methods": {"on_each_member's_sign": {"agree": 4, "disagree": 0}, "on_each_pair's_order": {"agree": 4, "disagree": 0, "too_close_to_tell": 2}}, "r²SCAN against r²SCAN+rVV10": {"on_each_member's_sign": {"agree": 4, "disagree": 0}, "on_each_pair's_order": {"agree": 4, "disagree": 0, "too_close_to_tell": 2}, "mean_difference": 0.0125, "mean_absolute_difference_as_percent_of_the_mean_size": 0.3, "mean_absolute_difference_in_changes_between_members_as_percent_of_their_mean_size": 5.2}, "PBEsol against r²SCAN+rVV10": {"on_each_member's_sign": {"agree": 4, "disagree": 0}, "on_each_pair's_order": {"agree": 5, "disagree": 0, "too_close_to_tell": 1}, "mean_difference": -0.517, "mean_absolute_difference_as_percent_of_the_mean_size": 12.1, "mean_absolute_difference_in_changes_between_members_as_percent_of_their_mean_size": 15.5}, "LDA against r²SCAN+rVV10": {"on_each_member's_sign": {"agree": 4, "disagree": 0}, "on_each_pair's_order": {"agree": 5, "disagree": 0, "too_close_to_tell": 1}, "mean_difference": -0.515, "mean_absolute_difference_as_percent_of_the_mean_size": 12.0, "mean_absolute_difference_in_changes_between_members_as_percent_of_their_mean_size": 34.5}, "HSE06 against r²SCAN+rVV10": {"on_each_member's_sign": {"agree": 4, "disagree": 0}, "on_each_pair's_order": {"agree": 5, "disagree": 0, "too_close_to_tell": 1}, "mean_difference": 1.08, "mean_absolute_difference_as_percent_of_the_mean_size": 25.3, "mean_absolute_difference_in_changes_between_members_as_percent_of_their_mean_size": 25.9}}}, {"quantity": "the barrier to uniform reversal by the tetragonal structure, in meV per formula unit", "methods_and_checks": ["DFT, from structures that the learned potential PET-MAD proposed. Each semilocal functional has its own relaxations, and any other method is a single point on those of r²SCAN+rVV10. A barrier is its top over the starting state, so it leaves out the larger climb from any lower structure on the way. Barriers have no measured values. The nearest checks against measurements follow, for r²SCAN+rVV10. The steepest slope of a uniform reversal's energy against its polarisation, on the route where it's least, against the coercive fields along c of (111) HfO2 films with Ce, Y or Zr: 7.7 times as large on 5 values (mark 50%). This missed our marks. Films switch by nuclei and moving walls."], "members": [{"member": "Al", "r²SCAN+rVV10": 45.5, "r²SCAN": 42.0, "PBEsol": 44.5, "LDA": 45.1, "HSE06": 40.2}, {"member": "Sc", "r²SCAN+rVV10": 40.4, "r²SCAN": 40.0, "PBEsol": 39.3, "LDA": 35.7, "HSE06": 39.9}, {"member": "Y", "r²SCAN+rVV10": 41.1, "r²SCAN": 40.2, "PBEsol": 39.9, "LDA": 37.5, "HSE06": 39.9}, {"member": "La", "r²SCAN+rVV10": 51.9, "r²SCAN": 49.7, "PBEsol": 48.6, "LDA": 46.9, "HSE06": 49.0}], "agreement": {"margin": 2.0, "all methods": {"on_each_member's_sign": {"agree": 4, "disagree": 0}, "on_each_pair's_order": {"agree": 2, "disagree": 0, "too_close_to_tell": 4}}, "r²SCAN against r²SCAN+rVV10": {"on_each_member's_sign": {"agree": 4, "disagree": 0}, "on_each_pair's_order": {"agree": 3, "disagree": 0, "too_close_to_tell": 3}, "mean_difference": -1.75, "mean_absolute_difference_as_percent_of_the_mean_size": 3.9, "mean_absolute_difference_in_changes_between_members_as_percent_of_their_mean_size": 27.2}, "PBEsol against r²SCAN+rVV10": {"on_each_member's_sign": {"agree": 4, "disagree": 0}, "on_each_pair's_order": {"agree": 5, "disagree": 0, "too_close_to_tell": 1}, "mean_difference": -1.65, "mean_absolute_difference_as_percent_of_the_mean_size": 3.7, "mean_absolute_difference_in_changes_between_members_as_percent_of_their_mean_size": 18.0}, "LDA against r²SCAN+rVV10": {"on_each_member's_sign": {"agree": 4, "disagree": 0}, "on_each_pair's_order": {"agree": 4, "disagree": 0, "too_close_to_tell": 2}, "mean_difference": -3.42, "mean_absolute_difference_as_percent_of_the_mean_size": 7.7, "mean_absolute_difference_in_changes_between_members_as_percent_of_their_mean_size": 38.3}, "HSE06 against r²SCAN+rVV10": {"on_each_member's_sign": {"agree": 4, "disagree": 0}, "on_each_pair's_order": {"agree": 3, "disagree": 0, "too_close_to_tell": 3}, "mean_difference": -2.47, "mean_absolute_difference_as_percent_of_the_mean_size": 5.5, "mean_absolute_difference_in_changes_between_members_as_percent_of_their_mean_size": 41.4}}}, {"quantity": "the barrier to uniform reversal across the cation planes, in meV per formula unit", "methods_and_checks": ["DFT, from structures that the learned potential PET-MAD proposed. Each semilocal functional has its own relaxations, and any other method is a single point on those of r²SCAN+rVV10. A barrier is its top over the starting state, so it leaves out the larger climb from any lower structure on the way. Barriers have no measured values. The nearest checks against measurements follow, for r²SCAN+rVV10. The steepest slope of a uniform reversal's energy against its polarisation, on the route where it's least, against the coercive fields along c of (111) HfO2 films with Ce, Y or Zr: 7.7 times as large on 5 values (mark 50%). This missed our marks. Films switch by nuclei and moving walls."], "members": [{"member": "Al", "r²SCAN+rVV10": 135.3, "r²SCAN": 149.4, "PBEsol": 133.9, "LDA": 125.4, "HSE06": 167.0}, {"member": "Sc", "r²SCAN+rVV10": 123.2, "r²SCAN": 134.8, "PBEsol": 127.7, "LDA": 124.7, "HSE06": 154.7}, {"member": "Y", "r²SCAN+rVV10": 125.4, "r²SCAN": 137.5, "PBEsol": 130.5, "LDA": 127.6, "HSE06": 157.7}, {"member": "La", "r²SCAN+rVV10": 125.4, "r²SCAN": 136.1, "PBEsol": 128.4, "LDA": 127.4, "HSE06": 154.2}], "agreement": {"margin": 2.0, "all methods": {"on_each_member's_sign": {"agree": 4, "disagree": 0}, "on_each_pair's_order": {"agree": 1, "disagree": 1, "too_close_to_tell": 4}}, "r²SCAN against r²SCAN+rVV10": {"on_each_member's_sign": {"agree": 4, "disagree": 0}, "on_each_pair's_order": {"agree": 4, "disagree": 0, "too_close_to_tell": 2}, "mean_difference": 12.1, "mean_absolute_difference_as_percent_of_the_mean_size": 9.5, "mean_absolute_difference_in_changes_between_members_as_percent_of_their_mean_size": 29.5}, "PBEsol against r²SCAN+rVV10": {"on_each_member's_sign": {"agree": 4, "disagree": 0}, "on_each_pair's_order": {"agree": 4, "disagree": 0, "too_close_to_tell": 2}, "mean_difference": 2.8, "mean_absolute_difference_as_percent_of_the_mean_size": 2.7, "mean_absolute_difference_in_changes_between_members_as_percent_of_their_mean_size": 57.9}, "LDA against r²SCAN+rVV10": {"on_each_member's_sign": {"agree": 4, "disagree": 0}, "on_each_pair's_order": {"agree": 2, "disagree": 1, "too_close_to_tell": 3}, "mean_difference": -1.05, "mean_absolute_difference_as_percent_of_the_mean_size": 3.1, "mean_absolute_difference_in_changes_between_members_as_percent_of_their_mean_size": 101.4}, "HSE06 against r²SCAN+rVV10": {"on_each_member's_sign": {"agree": 4, "disagree": 0}, "on_each_pair's_order": {"agree": 4, "disagree": 0, "too_close_to_tell": 2}, "mean_difference": 31.1, "mean_absolute_difference_as_percent_of_the_mean_size": 24.4, "mean_absolute_difference_in_changes_between_members_as_percent_of_their_mean_size": 29.5}}}, {"quantity": "the barrier on the lowest free path found, in meV per formula unit", "methods_and_checks": ["DFT, from structures that the learned potential PET-MAD proposed. Each semilocal functional has its own relaxations, and any other method is a single point on those of r²SCAN+rVV10. A barrier is its top over the starting state, so it leaves out the larger climb from any lower structure on the way. On a free path the rows of atoms needn't reverse in step, so its barrier depends on the cell's size. The main method is r²SCAN+rVV10. The other methods have only the saddle that is highest in the main one. Barriers have no measured values. The nearest checks against measurements follow, for r²SCAN+rVV10. The steepest slope of a uniform reversal's energy against its polarisation, on the route where it's least, against the coercive fields along c of (111) HfO2 films with Ce, Y or Zr: 7.7 times as large on 5 values (mark 50%). This missed our marks. Films switch by nuclei and moving walls."], "members": [{"member": "Al", "r²SCAN+rVV10": 36.5, "r²SCAN": 33.2, "PBEsol": 35.2, "LDA": 36.0, "HSE06": 31.2}, {"member": "Sc", "note": "Its rows are in step at its top.", "r²SCAN+rVV10": 39.8, "r²SCAN": 39.5, "PBEsol": 38.7, "LDA": 35.1, "HSE06": 39.4}, {"member": "Y", "note": "Its rows are in step at its top.", "r²SCAN+rVV10": 37.9, "r²SCAN": 37.2, "PBEsol": 36.4, "LDA": 33.6, "HSE06": 36.8}, {"member": "La", "r²SCAN+rVV10": 36.5, "r²SCAN": 41.4, "PBEsol": 37.1, "LDA": 35.9, "HSE06": 47.1}], "agreement": {"margin": 2.0, "all methods": {"on_each_member's_sign": {"agree": 4, "disagree": 0}, "on_each_pair's_order": {"agree": 0, "disagree": 2, "too_close_to_tell": 4}}, "r²SCAN against r²SCAN+rVV10": {"on_each_member's_sign": {"agree": 4, "disagree": 0}, "on_each_pair's_order": {"agree": 1, "disagree": 0, "too_close_to_tell": 5}, "mean_difference": 0.15, "mean_absolute_difference_as_percent_of_the_mean_size": 6.1, "mean_absolute_difference_in_changes_between_members_as_percent_of_their_mean_size": null}, "PBEsol against r²SCAN+rVV10": {"on_each_member's_sign": {"agree": 4, "disagree": 0}, "on_each_pair's_order": {"agree": 1, "disagree": 0, "too_close_to_tell": 5}, "mean_difference": -0.825, "mean_absolute_difference_as_percent_of_the_mean_size": 3.0, "mean_absolute_difference_in_changes_between_members_as_percent_of_their_mean_size": null}, "LDA against r²SCAN+rVV10": {"on_each_member's_sign": {"agree": 4, "disagree": 0}, "on_each_pair's_order": {"agree": 0, "disagree": 0, "too_close_to_tell": 6}, "mean_difference": -2.52, "mean_absolute_difference_as_percent_of_the_mean_size": 6.7, "mean_absolute_difference_in_changes_between_members_as_percent_of_their_mean_size": null}, "HSE06 against r²SCAN+rVV10": {"on_each_member's_sign": {"agree": 4, "disagree": 0}, "on_each_pair's_order": {"agree": 1, "disagree": 1, "too_close_to_tell": 4}, "mean_difference": 0.95, "mean_absolute_difference_as_percent_of_the_mean_size": 11.5, "mean_absolute_difference_in_changes_between_members_as_percent_of_their_mean_size": null}}}, {"quantity": "the polarisation that reverses by the tetragonal structure, in μC/cm²", "methods_and_checks": ["DFT, from structures that the learned potential PET-MAD proposed. Each semilocal functional has its own relaxations, and any other method is a single point on those of r²SCAN+rVV10. The nearest checks against measurements follow, for r²SCAN+rVV10. The polarisation by the tetragonal route, against spontaneous ones inferred from Y-doped HfO2 films: 12% off on 3 values (mark 20%). This met our marks. That polarisation, against √3 times the remanent one of (111) HfO2 films with Ce, Y or Zr: 2.1 times as large on 5 values (mark 20%); the changes are 46% off; 2 of 2 go the right way. This missed our marks. A remanent value counts only the part of a film that is polar and switches."], "members": [{"member": "Al", "r²SCAN+rVV10": 48.0, "r²SCAN": 45.8, "PBEsol": 49.3, "LDA": 51.9}, {"member": "Sc", "r²SCAN+rVV10": 51.0, "r²SCAN": 49.3, "PBEsol": 51.7, "LDA": 53.5}, {"member": "Y", "r²SCAN+rVV10": 49.2, "r²SCAN": 47.3, "PBEsol": 49.9, "LDA": 51.7}, {"member": "La", "r²SCAN+rVV10": 47.5, "r²SCAN": 45.5, "PBEsol": 48.0, "LDA": 49.4}], "agreement": {"margin": 0.3, "all methods": {"on_each_member's_sign": {"agree": 4, "disagree": 0}, "on_each_pair's_order": {"agree": 4, "disagree": 0, "too_close_to_tell": 2}}, "r²SCAN against r²SCAN+rVV10": {"on_each_member's_sign": {"agree": 4, "disagree": 0}, "on_each_pair's_order": {"agree": 5, "disagree": 0, "too_close_to_tell": 1}, "mean_difference": -1.95, "mean_absolute_difference_as_percent_of_the_mean_size": 4.0, "mean_absolute_difference_in_changes_between_members_as_percent_of_their_mean_size": 13.7}, "PBEsol against r²SCAN+rVV10": {"on_each_member's_sign": {"agree": 4, "disagree": 0}, "on_each_pair's_order": {"agree": 6, "disagree": 0}, "mean_difference": 0.8, "mean_absolute_difference_as_percent_of_the_mean_size": 1.6, "mean_absolute_difference_in_changes_between_members_as_percent_of_their_mean_size": 20.5}, "LDA against r²SCAN+rVV10": {"on_each_member's_sign": {"agree": 4, "disagree": 0}, "on_each_pair's_order": {"agree": 5, "disagree": 0, "too_close_to_tell": 1}, "mean_difference": 2.7, "mean_absolute_difference_as_percent_of_the_mean_size": 5.5, "mean_absolute_difference_in_changes_between_members_as_percent_of_their_mean_size": 51.3}}}, {"quantity": "the polarisation that reverses across the cation planes, in μC/cm²", "methods_and_checks": ["DFT, from structures that the learned potential PET-MAD proposed. Each semilocal functional has its own relaxations, and any other method is a single point on those of r²SCAN+rVV10. The nearest checks against measurements follow, for r²SCAN+rVV10. The polarisation by the tetragonal route, against spontaneous ones inferred from Y-doped HfO2 films: 12% off on 3 values (mark 20%). This met our marks. That polarisation, against √3 times the remanent one of (111) HfO2 films with Ce, Y or Zr: 2.1 times as large on 5 values (mark 20%); the changes are 46% off; 2 of 2 go the right way. This missed our marks. A remanent value counts only the part of a film that is polar and switches."], "members": [{"member": "Al", "r²SCAN+rVV10": 73.4, "r²SCAN": 75.5, "PBEsol": 72.7, "LDA": 71.7}, {"member": "Sc", "r²SCAN+rVV10": 65.4, "r²SCAN": 66.5, "PBEsol": 65.2, "LDA": 65.2}, {"member": "Y", "r²SCAN+rVV10": 65.6, "r²SCAN": 66.9, "PBEsol": 65.5, "LDA": 65.5}, {"member": "La", "r²SCAN+rVV10": 65.1, "r²SCAN": 66.7, "PBEsol": 65.4, "LDA": 65.4}], "agreement": {"margin": 0.3, "all methods": {"on_each_member's_sign": {"agree": 4, "disagree": 0}, "on_each_pair's_order": {"agree": 3, "disagree": 0, "too_close_to_tell": 3}}, "r²SCAN against r²SCAN+rVV10": {"on_each_member's_sign": {"agree": 4, "disagree": 0}, "on_each_pair's_order": {"agree": 3, "disagree": 0, "too_close_to_tell": 3}, "mean_difference": 1.53, "mean_absolute_difference_as_percent_of_the_mean_size": 2.3, "mean_absolute_difference_in_changes_between_members_as_percent_of_their_mean_size": 13.1}, "PBEsol against r²SCAN+rVV10": {"on_each_member's_sign": {"agree": 4, "disagree": 0}, "on_each_pair's_order": {"agree": 3, "disagree": 0, "too_close_to_tell": 3}, "mean_difference": -0.175, "mean_absolute_difference_as_percent_of_the_mean_size": 0.5, "mean_absolute_difference_in_changes_between_members_as_percent_of_their_mean_size": 12.4}, "LDA against r²SCAN+rVV10": {"on_each_member's_sign": {"agree": 4, "disagree": 0}, "on_each_pair's_order": {"agree": 3, "disagree": 0, "too_close_to_tell": 3}, "mean_difference": -0.425, "mean_absolute_difference_as_percent_of_the_mean_size": 0.9, "mean_absolute_difference_in_changes_between_members_as_percent_of_their_mean_size": 24.3}}}]}